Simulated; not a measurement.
{"formula": "Sr2ScPt3Ge4", "space_group": "P-4m2", "property": "electric field gradients and quadrupole couplings", "method": {"name": "r²SCAN", "program": "dft", "known_error": "These runs use's own PAW data, which differ from the ground state's."}, "notes": ["The gradients are for atoms at rest. Vzz is the tensor's principal value of largest size. A coupling is the size of eQVzz/h, for the isotope's tabulated quadrupole moment Q (Stone, IAEA, INDC(NDS)-0833, 2021). A site's number counts its element's sites in the structure's order.", "Spin–orbit coupling is left out, which can move the gradients at and beside Pt. In our tests it moved some heavy elements' by next to nothing, and Bi's in Bi₂Se₃ by over half."], "caution": "Some of these results are doubtful; see the notes after them.", "values": {"sites": {"Sr": {"Vzz_1e21_V_per_m2": 2.6, "asymmetry": 0.22, "isotope": "87Sr", "quadrupole_coupling_size_MHz": 19.2, "highest_NQR_line_MHz": 3.18}, "Sc": {"Vzz_1e21_V_per_m2": 0.9, "asymmetry": 0.0, "isotope": "45Sc", "quadrupole_coupling_size_MHz": 4.81, "highest_NQR_line_MHz": 1.03}, "Pt1": {"Vzz_1e21_V_per_m2": 0.82, "asymmetry": 0.0, "Vzz_axis": "along c"}, "Pt2": {"Vzz_1e21_V_per_m2": -7.38, "asymmetry": 0.18, "Vzz_axis": "along c (towards a neighbouring Ge)"}, "Ge1": {"Vzz_1e21_V_per_m2": -5.25, "asymmetry": 0.0, "isotope": "73Ge", "quadrupole_coupling_size_MHz": 24.9, "highest_NQR_line_MHz": 4.15}, "Ge2": {"Vzz_1e21_V_per_m2": -7.93, "asymmetry": 0.0, "isotope": "73Ge", "quadrupole_coupling_size_MHz": 37.6, "highest_NQR_line_MHz": 6.26}, "Ge3": {"Vzz_1e21_V_per_m2": -13.0, "asymmetry": 0.33, "isotope": "73Ge", "quadrupole_coupling_size_MHz": 61.8, "highest_NQR_line_MHz": 10.2}}}, "structure": {"cell": {"a": 4.356, "c": 10.825}, "sites": [["Sr", "2g", 0, 0.5, 0.2589], ["Sc", "1a", 0, 0, 0], ["Pt", "1b", 0.5, 0.5, 0], ["Pt", "2g", 0, 0.5, 0.6162], ["Ge", "1c", 0.5, 0.5, 0.5], ["Ge", "1d", 0, 0, 0.5], ["Ge", "2g", 0, 0.5, 0.8527]], "relaxed_in": "r²SCAN", "starting_structure": "a calculated one from the Alexandria database"}, "ground_state": {"method": "r²SCAN", "program": "dft", "energy_above_hull_meV_per_atom": 100, "magnetic_order": "none"}, "notes_on_the_results": {"notes": ["At Pt1, a coarser mesh of k-points changes the gradient by 6%.", "By Löwdin's projections in the DFT code, Pt1's d orbitals hold 8.99 electrons, and dxy + dx²−y² − (dxz + dyz)/2 − dz² is −0.02, with z along the axis of Vzz; Pt2's d orbitals hold 8.96 electrons, and dxy + dx²−y² − (dxz + dyz)/2 − dz² is −0.07, with z along the axis of Vzz. These counts move charge from anions to cations, so they compare only between sites with like neighbours, and to about 0.03 electron. A positive imbalance makes Vzz more positive, but uneven p orbitals, which aren't counted, often outweigh it.", "The gradient at Pt1 and Pt2 is what is left of large parts that cancel.", "At Sr, Sc, Ge1, Ge2 and Ge3, a coarser mesh of k-points may change the gradient by up to a quarter, or by 0.04 × 10²¹ V/m² where it is small.", "We haven't compared a gradient at Pt1 and Pt2 with measurement, so the known error doesn't cover it."]}, "run_times": {"this_property": ["r²SCAN single point with electric field gradients (10 atoms, 1,960 k-points): 2.4 min on 4 vCPUs (Intel Xeon).", "r²SCAN single point with electric field gradients on a coarser k-mesh as a check (10 atoms, 968 k-points): 2.4 min on 4 vCPUs (Intel Xeon).", "r²SCAN single point (10 atoms, 432 k-points): 62 s on 4 vCPUs (Intel Xeon).", "Together these used 23 vCPU-minutes."]}}